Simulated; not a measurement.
{"formula": "ZrIrSn", "space_group": "P-62c", "property": "relaxed structure and ground state", "method": {"name": "optB88-vdW", "program": "VASP 6.6.1", "in_general": "The crystal is relaxed with density functional theory in VASP, a plane-wave PAW code, using optB88-vdW, a nonlocal van der Waals functional, with spin. DFT starts from a learned potential's guess (PET-MAD or PET-OMat) where that lies near the starting structure, and from the starting structure too where the guess goes far. A few collinear magnetic orders are tried wherever a moment survives, and the relaxation keeps the starting symmetry unless such an order lowers it. All this is at 0 K, for perfectly ordered crystals, without zero-point energy, spin–orbit coupling or a Hubbard U. VASP gives the energies, forces and stresses, and our own optimiser moves the atoms and the cell, with the stress corrected for the finite cutoff."}, "structure": {"cell": {"a": 7.387, "c": 7.403}, "sites": [["Zr", "6h", 0.0193, 0.4044, 0.25], ["Ir", "2b", 0, 0, 0.25], ["Ir", "4f", "1/3", "2/3", 0.5381], ["Sn", "6g", 0.7288, 0, 0]], "relaxed_in": "optB88-vdW", "starting_structure": "a calculated one from the Materials Project", "before_relaxation": {"space_group": "P-62c", "cell": {"a": 7.352, "c": 7.406}, "sites": [["Zr", "6h", 0.0189, 0.4045, 0.25], ["Ir", "2b", 0, 0, 0.25], ["Ir", "4f", "1/3", "2/3", 0.5385], ["Sn", "6g", 0.7296, 0, 0]]}}, "values": {"volume_Å3_per_atom": 19.44, "density_g_per_cm3": 11.45, "formation_energy_eV_per_atom": -0.76, "band_gap_eV": 0.0, "magnetic_order": "none"}, "notes_on_the_results": {"notes": ["Relaxed ZrIrSn: space group P-62c, 18 atoms in the primitive cell, 19.44 Å³ per atom, 11.45 g/cm³", "Neighbours: Zr has 5 Ir (2 at 2.86, 1 at 2.92 and 2 at 3.03 Å), 6 Sn (2 at 3.09, 2 at 3.11 and 2 at 3.25 Å) and 4 Zr (2 at 3.71 and 2 at 3.73 Å). Ir1 has 6 Sn at 2.73 Å and 3 Zr at 2.92 Å. Ir2 has 3 Sn at 2.74 Å, 6 Zr (3 at 2.86 and 3 at 3.03 Å) and 1 Ir at 3.14 Å. Sn has 4 Ir (2 at 2.73 and 2 at 2.74 Å) and 6 Zr (2 at 3.09, 2 at 3.11 and 2 at 3.25 Å). The shortest Sn–Sn distance is 3.47 Å.", "Formation energy: −0.760 eV per atom, from hcp Zr (space group P6_3/mmc), fcc Ir (space group Fm-3m) and grey Sn (space group Fd-3m).", "Magnetism: no moments. No lower state came from starting with parallel spins.", "Band gap (optB88-vdW): none, so it is a metal. The density of states at the Fermi level, averaged over about 0.1 eV, is 0.47 per eV per atom."]}, "run_times": {"this_calculation": ["The learned potential PET-MAD, first guess at the structure, which DFT may not use (18 atoms): 11 s on 4 vCPUs (AMD EPYC).", "VASP, optB88-vdW single point, 4 runs (18 atoms): from 1.7 min (5×5×5 k-mesh, light settings) to 3.8 min (6×6×6 k-mesh) on 32 vCPUs, summing to 10 min.", "The learned potential PET-OMat, finite-difference Hessian to precondition DFT's relaxation (18 atoms): 11 s on 4 vCPUs (AMD EPYC).", "VASP, optB88-vdW relaxation (18 atoms, 4×4×4 k-mesh, 3 steps): 4.7 min on 32 vCPUs (AMD EPYC).", "VASP, optB88-vdW single point with band energies (18 atoms, 162 k-points, bands at 56 k-points): 17 min on 32 vCPUs (AMD EPYC).", "Together these used 17 vCPU-hours."]}}